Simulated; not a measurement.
{"formula": "WNi2Ir", "space_group": "Pmmn", "property": "relaxed structure and formation energy", "method": {"name": "r²SCAN", "program": "dft", "known_error": "On alloys and other crystals with few anions or none in our tests, it missed measured formation enthalpies by 0.05 eV per atom and volumes by 1.5% on average. Its competing phases and elements may have used any of our builds. Put on one zero, their energies agreed within 0.13 meV per atom in nine of ten, but about one magnetic run in fifty ended in another state."}, "notes": ["A learned potential took the relaxation's first steps, and DFT finished it. No distortion of lower symmetry was looked for, except any that an order of spins or orbitals brings, so the crystal may be unstable against one.", "The values with spin–orbit coupling rest on a further run, with no atom moved. All the others leave it out.", "The hull is built from a list of measured and predicted phases of these elements, in the same method. Most of those were relaxed by a learned potential and then loosely by DFT, which in a few left the potential's cell as it was.", "In our tests the cohesive energies of 22 transition metals missed by 0.4 eV per atom on average, and a compound carries its elements' errors in proportion.", "The states at the Fermi level are averaged over about 0.1 eV.", "The formation energy is relative to bcc W, ferromagnetic fcc Ni and fcc Ir."], "structure": {"origin_choice": 2, "cell": {"a": 4.269, "b": 5.22, "c": 4.545}, "sites": [["W", "2a", 0.25, 0.25, 0.1621], ["Ni", "4e", 0.25, 0.501, 0.6522], ["Ir", "2b", 0.25, 0.75, 0.1662]], "relaxed_in": "r²SCAN", "before_relaxation": {"source": "a calculated one, made by putting other elements into a structure from the Materials Project or the Crystallography Open Database and relaxing it with the learned potential PET-OMat", "space_group": "Pmmn", "origin_choice": 2, "cell": {"a": 4.31, "b": 5.281, "c": 4.564}, "sites": [["W", "2a", 0.25, 0.25, 0.1603], ["Ni", "4e", 0.25, 0.5004, 0.6535], ["Ir", "2b", 0.25, 0.75, 0.1646]]}}, "values": {"formation_energy_eV_per_atom": -0.147, "energy_above_hull_meV_per_atom": 66, "cohesive_energy_eV_per_atom": 6.25, "band_gap_eV": 0.0, "states_at_fermi_level_per_eV_per_atom": 0.75, "unenhanced_sommerfeld_coefficient_mJ_per_K2_per_mol_of_atoms": 1.77, "density_g_per_cm3": 16.18, "volume_Å3_per_atom": 12.66, "magnetic_order": "none", "formation_energy_with_spin_orbit_eV_per_atom": -0.147, "band_gap_with_spin_orbit_eV": 0.0, "states_at_fermi_level_with_spin_orbit_per_eV_per_atom": 0.73, "dimensions_of_bonding": 3, "is_polar": false, "nearest_neighbours_Å": {"Ni–Ni": 2.54, "Ni–Ir": 2.56, "W–Ni": 2.58}, "neighbours": {"W": "8 Ni (2 at 2.58, 4 at 2.64 and 2 at 2.66 Å) and 4 Ir (2 at 2.60 and 2 at 2.61 Å) [anticuboctahedron]", "Ni": "4 Ni (2 at 2.54, 1 at 2.60 and 1 at 2.62 Å), 4 Ir (1 at 2.56, 2 at 2.64 and 1 at 2.67 Å) and 4 W (1 at 2.58, 2 at 2.64 and 1 at 2.66 Å) [anticuboctahedron]", "Ir": "8 Ni (2 at 2.56, 4 at 2.64 and 2 at 2.67 Å) and 4 W (2 at 2.60 and 2 at 2.61 Å) [anticuboctahedron]"}, "shortest_distances_of_other_pairs_Å": {"W–W": 3.68, "Ir–Ir": 3.69}, "lowest_mixture_of_other_formulas": [{"formula": "W4Ni9Ir3", "space_group": "Pm", "share_of_atoms": 0.5, "formation_energy_eV_per_atom": -0.172, "structure_is_from": "our own calculations"}, {"formula": "W4Ni7Ir5", "space_group": "Pm", "share_of_atoms": 0.5, "formation_energy_eV_per_atom": -0.226, "structure_is_from": "our own calculations"}], "energy_above_that_mixture_meV_per_atom": 52}, "notes_on_the_results": {"notes": ["The crystal lies 66 meV per atom above another structure of this formula, one from our own calculations in space group Pmn2_1. That structure has a formation energy of −0.214 eV per atom and 12.6 Å³ per atom, and is listed with 8 atoms in its primitive cell. On its own mesh of k-points, that structure's gap is zero in r²SCAN.", "No lower state came from starting with parallel or opposed spins."]}, "run_times": {"relaxation_and_ground_state": ["r²SCAN single point, 19 runs: from 5 s (8 atoms, 336 k-points, light settings) to 1.8 min (8 atoms, 300 k-points, spin-polarised, light settings) on 4 vCPUs, summing to 8.5 min.", "r²SCAN relaxation, 2 runs (8 atoms): 22 s (360 k-points, 6 steps) and 47 s (864 k-points, 4 steps) on 4 vCPUs (Intel Xeon Platinum 8488C).", "r²SCAN single point with band energies (8 atoms, 448 k-points, bands at 360 k-points): 24 s on 4 vCPUs (Intel Xeon 6975P-C).", "r²SCAN single point with density of states (8 atoms, 216 k-points, 1,728-point k-mesh for the density of states): 41 s on 4 vCPUs (Intel Xeon Platinum 8175M).", "r²SCAN+SOC single point with density of states (8 atoms, 216 k-points, 1,728-point k-mesh for the density of states): 85 s on 4 vCPUs (Intel Xeon 6975P-C).", "Together these used 49 vCPU-minutes."]}}